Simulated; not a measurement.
{"formula": "Cu3MgMn4O12", "space_group": "Im-3", "property": "effective masses", "method": {"name": "r²SCAN+U without spin–orbit coupling or phonons, as the bare bands' conductivity masses, averaged over each edge's carriers at 300 K", "program": "The DFT code and BoltzTraP2 26.3.1", "known_error": "We have no test on magnets, whose masses depend strongly on the functional and the U."}, "notes": ["The distance to the next band is the least at one k-point, among the states within 0.1 eV of the edge.", "A density-of-states mass is that of one band with both spins which would hold as many carriers.", "The moments are held in their order, which a real crystal may have lost at 300 K. Another order, even of nearly the same energy, can halve or double a heavy mass.", "These masses can depend strongly on the U, and with the same U two codes differed by a quarter in one of our tests. Real carriers in such a crystal may hop as small polarons, which are left out.", "The remaining notes are on the crystal's structure and ground state.", "r²SCAN binds monovalent Cu in oxides too weakly against divalent Cu and the metal, by about 0.1 eV for each Cu atom in our test against measurement. So it makes Cu₂O unstable against CuO and Cu, though the real one is stable.", "r²SCAN+U can choose the wrong magnetic order, or give one to a crystal that really has none."], "caution": "Some of these results are doubtful; see the notes after them.", "values": {"electron_mass_mₑ": 1.1, "electron_density_of_states_mass_mₑ": 1.3, "effective_density_of_conduction_states_at_300_K_per_cm3": 3.7e+19, "conduction_bottom_at": "Γ", "distance_to_the_next_conduction_band_of_its_spin_eV": 0.0, "distance_to_the_conduction_bottom_of_the_other_spin_eV": 1.29, "hole_mass_mₑ": 1.2, "hole_density_of_states_mass_mₑ": 1.4, "effective_density_of_valence_states_at_300_K_per_cm3": 4.3e+19, "valence_top_at": "H", "distance_to_the_next_valence_band_of_its_spin_eV": 0.0, "distance_to_the_valence_top_of_the_other_spin_eV": 0.64}, "structure": {"cell": {"a": 7.16}, "sites": [["Cu", "6b", 0, 0.5, 0.5], ["Mg", "2a", 0, 0, 0], ["Mn", "8c", 0.25, 0.25, 0.25], ["O", "24g", 0, 0.1787, 0.2989]], "relaxed_in": "r²SCAN+U (U = 1.7 eV on Mn)", "starting_structure": "a calculated one from the Alexandria database"}, "ground_state": {"method": "r²SCAN+U", "program": "dft", "energy_above_hull_meV_per_atom": 66, "magnetic_order": "ferrimagnetic"}, "notes_on_the_results": {"notes": ["Two bands of one spin meet at the conduction bottom, to within 5 meV.", "Three bands of one spin meet at the valence top, to within 5 meV.", "The gap of these bands, 0.13 eV, is well under HSE06's, 1.36, but HSE06 can overstate the gaps of such compounds, so either may be the nearer.", "The real crystal may be a metal, without these band edges.", "The remaining notes are on the crystal's structure and ground state.", "The crystal has moments on Cu, which has no U, and in our tests on such compounds so narrow a gap in r²SCAN+U was typically a seventh of HSE06's."]}, "run_times": {"this_property": ["r²SCAN+U single point with band energies, 6 runs (20 atoms, 6×6×6 k-mesh, spin-polarised): from 6 s (bands at 23 k-points) to 30 s (bands at 320 k-points) on 16 vCPUs (AMD EPYC), summing to 1.9 min.", "BoltzTraP2, band interpolation and Boltzmann transport (20 atoms, 8 bands, 396 irreducible k-points): 20 s on 4 vCPUs (AMD EPYC).", "Together these used 32 vCPU-minutes."]}}